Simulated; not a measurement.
{"formula": "EuZn(OH)4·H2O", "space_group": "P-1", "property": "relaxed structure and formation energy", "method": {"name": "r²SCAN", "program": "dft", "known_error": "On oxides and halides in our tests, it missed measured formation enthalpies by 0.07 eV per atom and volumes by 1% on average. Its competing phases and elements may have used any of our builds. Put on one zero, their energies agreed within 0.13 meV per atom in nine of ten, but about one magnetic run in fifty ended in another state."}, "notes": ["A learned potential took the relaxation's first steps, and DFT finished it. No distortion of lower symmetry was looked for, except any that an order of spins or orbitals brings, so the crystal may be unstable against one.", "The hull is built from a list of measured and predicted phases of these elements, in the same method. Most of those were relaxed by a learned potential and then loosely by DFT, which in a few left the potential's cell as it was.", "The states at the Fermi level are averaged over about 0.1 eV.", "The formation energy leaves out zero-point energy, which matters with so much hydrogen.", "A label such as O1 counts that element's sites, in the structure's order.", "Our list of phases has no other structure of this formula, so none was compared.", "r²SCAN can make the volume of a compound of divalent Eu 5% too small.", "r²SCAN can choose the wrong magnetic order in a metal."], "caution": "Some of these results are doubtful; see the notes after them.", "values": {"formation_energy_eV_per_atom": -1.484, "energy_above_hull_meV_per_atom": 0, "cohesive_energy_eV_per_atom": 3.94, "band_gap_eV": 0.0, "states_at_fermi_level_per_eV_per_atom": 0.2, "unenhanced_sommerfeld_coefficient_mJ_per_K2_per_mol_of_atoms": 0.47, "density_g_per_cm3": 3.91, "volume_Å3_per_atom": 9.91, "magnetic_order": "ferromagnetic", "kind_of_order_is_decided_in_this_method": false, "net_moment_μB_per_formula_unit": 6.93, "dimensions_of_bonding": 3, "is_polar": false, "nearest_neighbours_Å": {"O–H": 0.96, "Zn–O": 1.94, "Eu–O": 2.51}, "neighbours": {"Eu": "7 O at 2.51 to 2.65 Å", "Zn": "4 O at 1.94 to 2.00 Å [ZnO₄ tetrahedron, angles 91 to 121°]", "O1 and O3": "1 H at 0.97 Å, 1 Zn at 1.96 to 1.97 Å and 1 Eu at 2.52 to 2.53 Å", "O2 and O4": "1 H at 0.96 to 0.97 Å, 1 Zn at 1.94 to 2.00 Å and 2 Eu at 2.51 to 2.61 Å", "O5": "2 H at 1.00 and 1.01 Å (107° apart) and 1 Eu at 2.65 Å", "H1 and H4": "1 O at 1.00 to 1.01 Å, facing 1 O at 1.64 to 1.68 Å (O–H···O 174 to 177°)", "H2 and H3": "1 O at 0.97 Å, facing 1 O at 2.07 to 2.08 Å (O–H···O 152 to 176°)", "H5": "1 O at 0.96 Å, facing 1 O at 2.65 Å (O–H···O 148°)", "H6": "1 O at 0.97 Å, facing 1 O at 2.29 Å (O–H···O 125°)"}, "shortest_distances_of_other_pairs_Å": {"Eu–Zn": 3.45, "Eu–Eu": 3.98}, "lowest_mixture_of_other_formulas": [{"formula": "Eu(OH)2·H2O", "space_group": "Pmc2_1", "share_of_atoms": 0.615, "formation_energy_eV_per_atom": -1.603, "structure_is_by_analogy": true}, {"formula": "Zn(OH)2", "space_group": "P2_12_12_1", "share_of_atoms": 0.385, "formation_energy_eV_per_atom": -1.282, "structure_is_from": "the Materials Project"}], "energy_above_that_mixture_meV_per_atom": -4}, "structure": {"cell": {"a": 6.195, "b": 6.305, "c": 7.637, "alpha": 90.66, "beta": 113.16, "gamma": 108.13}, "sites": [["Eu", "2i", 0.1846, 0.4076, 0.2472], ["Zn", "2i", 0.1355, 0.2402, 0.727], ["O", "2i", 0.171, 0.9644, 0.8341], ["O", "2i", 0.2106, 0.4854, 0.933], ["O", "2i", 0.2156, 0.7822, 0.3949], ["O", "2i", 0.3493, 0.3286, 0.5917], ["O", "2i", 0.3861, 0.1051, 0.2092], ["H", "2i", 0.2987, 0.0423, 0.0678], ["H", "2i", 0.3072, 0.9379, 0.8153], ["H", "2i", 0.297, 0.8085, 0.534], ["H", "2i", 0.3252, 0.9825, 0.2773], ["H", "2i", 0.364, 0.6025, 0.9496], ["H", "2i", 0.3951, 0.1989, 0.5746]], "relaxed_in": "r²SCAN", "before_relaxation": {"source": "a guess, made by putting other elements into another crystal's structure, and relaxing or resizing it with learned potentials", "space_group": "P-1", "cell": {"a": 6.217, "b": 6.323, "c": 7.773, "alpha": 91.18, "beta": 113.56, "gamma": 107.83}, "sites": [["Eu", "2i", 0.1845, 0.4045, 0.2455], ["Zn", "2i", 0.1326, 0.2444, 0.729], ["O", "2i", 0.1661, 0.9669, 0.8319], ["O", "2i", 0.2106, 0.4889, 0.9372], ["O", "2i", 0.219, 0.7757, 0.391], ["O", "2i", 0.3412, 0.3379, 0.5917], ["O", "2i", 0.3859, 0.0996, 0.2081], ["H", "2i", 0.3003, 0.043, 0.0677], ["H", "2i", 0.3044, 0.9428, 0.8154], ["H", "2i", 0.3047, 0.8154, 0.5282], ["H", "2i", 0.3212, 0.9743, 0.2705], ["H", "2i", 0.3635, 0.6029, 0.9493], ["H", "2i", 0.3907, 0.2093, 0.578]]}}, "notes_on_the_results": {"notes": ["Through its 7 O, Eu shares edges with 2 Eu and 1 Zn, and corners with 4 Zn. Through its 4 O, Zn shares an edge with 1 Eu, and corners with 4 Eu.", "The formation energy is relative to distorted bcc Eu (antiferromagnetic in r²SCAN), hcp Zn, O₂ molecules and H₂ molecules.", "The relaxed crystal is itself among the listed phases, one built by analogy with a form of SrZnO₅H₆.", "The magnetic order is undecided, since the lowest states are too close to rank with confidence.", "It has no gap, as the valence and conduction bands overlap, by at least 0.46 eV. r²SCAN puts europium's filled 4f states too high, which often closes a gap, and then makes its magnetic order unreliable. In that functional the crystal's electrons nearly fill whole bands, so the real one may well be a semiconductor."]}, "run_times": {"relaxation_and_ground_state": ["The learned potential PET-OMat, first guess at the structure, which DFT may not use (26 atoms): 11 s on 4 vCPUs (AMD EPYC).", "r²SCAN single point, 25 runs (spin-polarised): from 13 s (26 atoms, 45 k-points) to 2.4 min (52 atoms, 192 k-points) on 16 vCPUs, summing to 14 min.", "r²SCAN relaxation (26 atoms, 144 k-points, spin-polarised, 7 steps): 65 s on 16 vCPUs (Intel Xeon).", "r²SCAN single point with band energies (26 atoms, 384 k-points, bands at 489 k-points, spin-polarised): 60 s on 16 vCPUs (AMD EPYC).", "Together these used 4.3 vCPU-hours."]}}